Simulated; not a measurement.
{"formula": "MgSO4·11H2O", "space_group": "P-1", "property": "electric field gradients and quadrupole couplings", "method": {"name": "r²SCAN+rVV10", "program": "dft", "known_error": "In our tests on 74 crystals, 83 quadrupole couplings of various elements lay typically 10% from the measured ones, and within 25% four times in five, though small ones can be far off."}, "notes": ["The gradients are for atoms at rest. Vzz is the tensor's principal value of largest size. A coupling is the size of eQVzz/h, for the isotope's tabulated quadrupole moment Q (Stone, IAEA, INDC(NDS)-0833, 2021). A site's number counts its element's sites in the structure's order.", "Our tests had no ²H. Where water or a CH₃, NH₃ or NH₄ group turns, a measured coupling is an average, and can be far smaller.", "The remaining notes are on the crystal's structure and ground state.", "In a crystal of molecules, the gap in r²SCAN+rVV10 was typically 35 to 45% narrower than by G₀W₀ in our tests."], "caution": "Some of these results are doubtful; see the notes after them.", "values": {"sites": {"Mg1": {"Vzz_1e21_V_per_m2": 0.44, "asymmetry": 0.94, "Vzz_axis": "towards a neighbouring O", "isotope": "25Mg", "quadrupole_coupling_size_MHz": 2.13, "highest_NQR_line_MHz": 0.57}, "Mg2": {"Vzz_1e21_V_per_m2": 0.35, "asymmetry": 0.57, "Vzz_axis": "at 76° to its shortest bond (to O)", "isotope": "25Mg", "quadrupole_coupling_size_MHz": 1.69, "highest_NQR_line_MHz": 0.48}, "H1": {"Vzz_1e21_V_per_m2": 3.55, "asymmetry": 0.12, "isotope": "2H", "quadrupole_coupling_size_MHz": 0.245, "highest_NQR_line_MHz": 0.191}, "H2": {"Vzz_1e21_V_per_m2": 3.53, "asymmetry": 0.13, "isotope": "2H", "quadrupole_coupling_size_MHz": 0.244, "highest_NQR_line_MHz": 0.191}, "H3": {"Vzz_1e21_V_per_m2": 3.52, "asymmetry": 0.1, "isotope": "2H", "quadrupole_coupling_size_MHz": 0.243, "highest_NQR_line_MHz": 0.189}, "H4": {"Vzz_1e21_V_per_m2": 3.22, "asymmetry": 0.12, "isotope": "2H", "quadrupole_coupling_size_MHz": 0.222, "highest_NQR_line_MHz": 0.174}, "H5": {"Vzz_1e21_V_per_m2": 3.8, "asymmetry": 0.12, "isotope": "2H", "quadrupole_coupling_size_MHz": 0.262, "highest_NQR_line_MHz": 0.205}, "H6": {"Vzz_1e21_V_per_m2": 3.69, "asymmetry": 0.13, "isotope": "2H", "quadrupole_coupling_size_MHz": 0.255, "highest_NQR_line_MHz": 0.2}, "H7": {"Vzz_1e21_V_per_m2": 3.35, "asymmetry": 0.14, "isotope": "2H", "quadrupole_coupling_size_MHz": 0.231, "highest_NQR_line_MHz": 0.182}, "H8": {"Vzz_1e21_V_per_m2": 3.48, "asymmetry": 0.11, "isotope": "2H", "quadrupole_coupling_size_MHz": 0.241, "highest_NQR_line_MHz": 0.187}, "H9": {"Vzz_1e21_V_per_m2": 3.31, "asymmetry": 0.15, "isotope": "2H", "quadrupole_coupling_size_MHz": 0.229, "highest_NQR_line_MHz": 0.18}, "H10": {"Vzz_1e21_V_per_m2": 3.32, "asymmetry": 0.15, "isotope": "2H", "quadrupole_coupling_size_MHz": 0.23, "highest_NQR_line_MHz": 0.181}, "H11": {"Vzz_1e21_V_per_m2": 3.68, "asymmetry": 0.1, "isotope": "2H", "quadrupole_coupling_size_MHz": 0.255, "highest_NQR_line_MHz": 0.197}, "H12": {"Vzz_1e21_V_per_m2": 3.27, "asymmetry": 0.12, "isotope": "2H", "quadrupole_coupling_size_MHz": 0.226, "highest_NQR_line_MHz": 0.176}, "H13": {"Vzz_1e21_V_per_m2": 3.3, "asymmetry": 0.15, "isotope": "2H", "quadrupole_coupling_size_MHz": 0.228, "highest_NQR_line_MHz": 0.179}, "H14": {"Vzz_1e21_V_per_m2": 3.51, "asymmetry": 0.11, "isotope": "2H", "quadrupole_coupling_size_MHz": 0.242, "highest_NQR_line_MHz": 0.189}, "H15": {"Vzz_1e21_V_per_m2": 2.98, "asymmetry": 0.13, "isotope": "2H", "quadrupole_coupling_size_MHz": 0.206, "highest_NQR_line_MHz": 0.161}, "H16": {"Vzz_1e21_V_per_m2": 3.03, "asymmetry": 0.12, "isotope": "2H", "quadrupole_coupling_size_MHz": 0.209, "highest_NQR_line_MHz": 0.163}, "H17": {"Vzz_1e21_V_per_m2": 3.35, "asymmetry": 0.13, "isotope": "2H", "quadrupole_coupling_size_MHz": 0.231, "highest_NQR_line_MHz": 0.181}, "H18": {"Vzz_1e21_V_per_m2": 3.53, "asymmetry": 0.11, "isotope": "2H", "quadrupole_coupling_size_MHz": 0.244, "highest_NQR_line_MHz": 0.19}, "H19": {"Vzz_1e21_V_per_m2": 3.24, "asymmetry": 0.15, "isotope": "2H", "quadrupole_coupling_size_MHz": 0.224, "highest_NQR_line_MHz": 0.176}, "H20": {"Vzz_1e21_V_per_m2": 3.58, "asymmetry": 0.11, "isotope": "2H", "quadrupole_coupling_size_MHz": 0.247, "highest_NQR_line_MHz": 0.192}, "H21": {"Vzz_1e21_V_per_m2": 3.76, "asymmetry": 0.13, "isotope": "2H", "quadrupole_coupling_size_MHz": 0.26, "highest_NQR_line_MHz": 0.204}, "H22": {"Vzz_1e21_V_per_m2": 3.46, "asymmetry": 0.11, "isotope": "2H", "quadrupole_coupling_size_MHz": 0.239, "highest_NQR_line_MHz": 0.186}, "S": {"Vzz_1e21_V_per_m2": -0.75, "asymmetry": 0.89, "isotope": "33S", "quadrupole_coupling_size_MHz": 1.27, "highest_NQR_line_MHz": 0.711}, "O1": {"Vzz_1e21_V_per_m2": -12.2, "asymmetry": 0.92, "isotope": "17O", "quadrupole_coupling_size_MHz": 7.52, "highest_NQR_line_MHz": 2.02}, "O2": {"Vzz_1e21_V_per_m2": -14.0, "asymmetry": 0.74, "isotope": "17O", "quadrupole_coupling_size_MHz": 8.69, "highest_NQR_line_MHz": 2.4}, "O3": {"Vzz_1e21_V_per_m2": -14.3, "asymmetry": 0.76, "isotope": "17O", "quadrupole_coupling_size_MHz": 8.84, "highest_NQR_line_MHz": 2.44}, "O4": {"Vzz_1e21_V_per_m2": -12.5, "asymmetry": 0.77, "isotope": "17O", "quadrupole_coupling_size_MHz": 7.74, "highest_NQR_line_MHz": 2.13}, "O5": {"Vzz_1e21_V_per_m2": -12.5, "asymmetry": 0.81, "isotope": "17O", "quadrupole_coupling_size_MHz": 7.75, "highest_NQR_line_MHz": 2.11}, "O6": {"Vzz_1e21_V_per_m2": -13.6, "asymmetry": 0.73, "isotope": "17O", "quadrupole_coupling_size_MHz": 8.45, "highest_NQR_line_MHz": 2.34}, "O7": {"Vzz_1e21_V_per_m2": 13.5, "asymmetry": 0.07, "isotope": "17O", "quadrupole_coupling_size_MHz": 8.33, "highest_NQR_line_MHz": 2.5}, "O8": {"Vzz_1e21_V_per_m2": -13.3, "asymmetry": 0.76, "isotope": "17O", "quadrupole_coupling_size_MHz": 8.2, "highest_NQR_line_MHz": 2.26}, "O9": {"Vzz_1e21_V_per_m2": -12.7, "asymmetry": 0.83, "isotope": "17O", "quadrupole_coupling_size_MHz": 7.89, "highest_NQR_line_MHz": 2.14}, "O10": {"Vzz_1e21_V_per_m2": 13.3, "asymmetry": 0.05, "isotope": "17O", "quadrupole_coupling_size_MHz": 8.22, "highest_NQR_line_MHz": 2.46}, "O11": {"Vzz_1e21_V_per_m2": -13.9, "asymmetry": 0.73, "isotope": "17O", "quadrupole_coupling_size_MHz": 8.63, "highest_NQR_line_MHz": 2.39}, "O12": {"Vzz_1e21_V_per_m2": -12.7, "asymmetry": 0.86, "isotope": "17O", "quadrupole_coupling_size_MHz": 7.84, "highest_NQR_line_MHz": 2.12}, "O13": {"Vzz_1e21_V_per_m2": -11.5, "asymmetry": 0.89, "isotope": "17O", "quadrupole_coupling_size_MHz": 7.15, "highest_NQR_line_MHz": 1.92}, "O14": {"Vzz_1e21_V_per_m2": 13.6, "asymmetry": 0.14, "isotope": "17O", "quadrupole_coupling_size_MHz": 8.39, "highest_NQR_line_MHz": 2.51}, "O15": {"Vzz_1e21_V_per_m2": 13.5, "asymmetry": 0.06, "isotope": "17O", "quadrupole_coupling_size_MHz": 8.33, "highest_NQR_line_MHz": 2.5}}}, "structure": {"cell": {"a": 6.698, "b": 6.621, "c": 17.23, "alpha": 88.94, "beta": 89.66, "gamma": 62.07}, "sites": [["Mg", "1a", 0, 0, 0], ["Mg", "1b", 0, 0, 0.5], ["H", "2i", 0.0311, 0.5898, 0.2162], ["H", "2i", 0.0401, 0.0389, 0.6566], ["H", "2i", 0.0666, 0.7432, 0.7404], ["H", "2i", 0.0811, 0.91, 0.8426], ["H", "2i", 0.1224, 0.5833, 0.5708], ["H", "2i", 0.1299, 0.1909, 0.6124], ["H", "2i", 0.141, 0.2801, 0.4251], ["H", "2i", 0.1641, 0.0326, 0.2606], ["H", "2i", 0.2057, 0.6664, 0.1021], ["H", "2i", 0.2204, 0.2563, 0.974], ["H", "2i", 0.2381, 0.5659, 0.9209], ["H", "2i", 0.2639, 0.5874, 0.2318], ["H", "2i", 0.286, 0.1455, 0.0576], ["H", "2i", 0.283, 0.4001, 0.8541], ["H", "2i", 0.3044, 0.8735, 0.8841], ["H", "2i", 0.3401, 0.2992, 0.1582], ["H", "2i", 0.4065, 0.6855, 0.0633], ["H", "2i", 0.4015, 0.3806, 0.357], ["H", "2i", 0.4383, 0.8101, 0.5398], ["H", "2i", 0.4298, 0.1362, 0.3427], ["H", "2i", 0.4479, 0.7722, 0.4504], ["H", "2i", 0.4645, 0.0419, 0.1808], ["S", "2i", 0.4044, 0.3149, 0.7001], ["O", "2i", 0.001, 0.0909, 0.254], ["O", "2i", 0.0071, 0.2772, 0.4472], ["O", "2i", 0.0337, 0.1181, 0.6075], ["O", "2i", 0.1551, 0.8813, 0.8938], ["O", "2i", 0.1727, 0.5646, 0.1917], ["O", "2i", 0.1865, 0.1674, 0.0132], ["O", "2i", 0.208, 0.4339, 0.7528], ["O", "2i", 0.2513, 0.7134, 0.0536], ["O", "2i", 0.3089, 0.4029, 0.9098], ["O", "2i", 0.3235, 0.3158, 0.6204], ["O", "2i", 0.3446, 0.826, 0.4941], ["O", "2i", 0.3862, 0.2546, 0.3818], ["O", "2i", 0.441, 0.147, 0.1369], ["O", "2i", 0.4535, 0.5705, 0.2987], ["O", "2i", 0.4616, 0.9264, 0.272]], "relaxed_in": "r²SCAN+rVV10", "starting_structure": "a calculated one from the Materials Project"}, "ground_state": {"method": "r²SCAN+rVV10", "program": "dft", "energy_above_hull_meV_per_atom": 2, "magnetic_order": "none"}, "notes_on_the_results": {"notes": ["Where the asymmetry is near 1, Vzz's sign and axis say little."]}, "run_times": {"this_property": ["r²SCAN+rVV10 single point with electric field gradients (78 atoms, 72 k-points): 51 s on 16 vCPUs (Intel Xeon)."]}}